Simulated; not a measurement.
{"step": "Ir(cyclo[CH2CHCHCHCHCH])(MeCp)* → Ir(MeCp)* + cyclo[CH2CHCHCHCHCH]*", "abbreviations": {"MeCp": "methylcyclopentadienyl, C6H7"}, "face": "Ir(111)", "about": "Part of a network of reactions for the thermal atomic layer deposition of Ir on itself. The slab was cut from the crystal at rev-vdW-DF2's lattice (a = 3.859 Å), and is 11.1 Å thick, with its lowest 67% of atoms held. In rev-vdW-DF2's tests of this slab with Cl, CO and an adatom, a finer k-mesh than the energies' moved an energy of adsorption by up to 0.02 eV (1.0%), a wider cell (where the site was the same) by 0.05 eV (2.3%), and more held layers by 0.06 eV (2.9%), where the percentages are of those energies' mean size.", "method": "Plane-wave PAW DFT in our DFT code. rev-vdW-DF2 made the structures and vibrations, from starts that learned potentials proposed, and r²SCAN+rVV10, optB88-vdW and RPBE are single points on those structures. optB88-vdW is close kin to rev-vdW-DF2, so their agreement shows little, and RPBE has no dispersion, so it binds large fragments too weakly. A star marks what is adsorbed. Each fragment is alone in its cell on a clean face, where a film that grows is crowded and rough. Energies are electronic, with no zero-point energy unless they say so. The slab is Ir150, with its lowest 100 atoms held, in a cell of 1.61 nm² by 30 Å, with a dipole correction. Its k-mesh is 2×2 shifted for structures and 3×3 shifted for energies, which are extrapolated from a Gaussian smearing of 0.2 eV. Each energy had a search for lower electronic states. rev-vdW-DF2's also tested for a magnet, and the other methods have spin only where it found one. Wavenumbers are with the slab held still, so by the reduced mass the stretch of a bond to one of its atoms is too low, by up to about half where that atom is much the lighter. Reactants and products are each at their lowest found, and apart, from runs that aren't among those timed here. Atoms count as bonded within 1.22 times the sum of their covalent radii plus 0.1 Å, and hollows of different stacking aren't told apart.", "search": "The learned potential PET-MAD began 32 scans, and refined the lowest, which it also tried at 24 other places. Another learned potential climbed from 32 copies of the lowest tops. A second search began from a low pose of Ir(cyclo[CH2CHCHCHCHCH])(MeCp)* that DFT had relaxed. DFT tried 1 of the lowest paths, and a lower one may exist. Moves between sites and conformers are taken to be faster than the step. One calculator jumped between all these structures, which is the likely cause of any warning on its trajectory's energy.", "known_errors": ["Against 15 barriers of small molecules on Ru, Rh, Ir and NiAl, derived from measurements (three are those of functionals that match molecular beams, one of them RPBE), the mean absolute error was 0.41 eV (46% of the mean size) in rev-vdW-DF2, 0.50 (55%) in r²SCAN+rVV10, 0.35 (39%) in optB88-vdW and 0.16 (18%) in RPBE. On average rev-vdW-DF2 put the 7 from the gas 0.56 eV (77%) too low, the 5 splittings on the surface 0.29 eV (31%) too low and the 3 recombinations 0.28 eV (22%) too high. In rev-vdW-DF2, 29 differences between them of over 0.2 eV (0.87 on average) were 58% off, and 86% had the right sign. So rev-vdW-DF2 missed our pass mark (0.2 eV and 25%, with differences under 50% off and 85% right in sign). RPBE met it. Trends between faces are barely tested. No measured case had a halogen, a precursor or a large ligand, or was on Mo or a silicide.", "In all 26 whole reactions that were checked against tabulated enthalpies (of metal halides, carbonyls and RuO₄), all four methods put the way from the gaseous precursor to the film too far uphill, by a mean 1.6 to 1.9 eV a molecule (47% to 57% of the mean size). Their spread doesn't show this error, and how it's shared among the steps is unknown.", "A random 162 steps were searched again on PET-MAD alone, about three times as hard and from another seed. In rev-vdW-DF2 its top was over 0.1 eV lower (about 14% of a typical barrier) in 24, and that much higher in 11. Only 10 of the lower ones were converged saddles that lead to the products, and those were at most 0.5 eV lower.", "As a test of the program alone, VASP made r²SCAN+rVV10 single points on the same structures for 1099 steps of smaller fragments without spin. Its barriers differed from our DFT code's by a mean 0.004 eV (0.6% of their mean size), and by at most 0.03."], "outcome": "The top is a saddle that was converged on DFT's forces, with a negative curvature along its mode. DFT relaxations from its two sides gave the structures before and after it. Those could stop at 0.05 eV/Å, so either may be a shelf and no true minimum.", "top_above_the_reactants_eV": {"rev-vdW-DF2": 0.68, "r²SCAN+rVV10": 0.73, "optB88-vdW": 0.63, "RPBE": 0.23, "range": "0.50 eV, 88% of their mean size (0.10 eV without RPBE)"}, "reaction_energy_eV": {"rev-vdW-DF2": -0.78, "r²SCAN+rVV10": -0.84, "optB88-vdW": -0.82, "RPBE": -1.55, "range": "0.77 eV, 77% of their mean size (0.06 eV without RPBE)", "signs": "agree"}, "rates": {"about": "By transition-state theory, at kT/h over the highest in free energy of the top and the two sides, with no tunnelling, diffusion or count of equivalent paths. Where two fragments meet, a constant is per site, and is to be multiplied by both coverages. The adsorbate's atoms vibrate harmonically on a rigid slab, with imaginary modes and those under 50 cm⁻¹ raised to that, which understates the entropy of what is loosely bound.", "°C": [200, 300, 400], "forward": {"rev-vdW-DF2_zero_point_change_to_the_top_eV": 0.03, "rev-vdW-DF2_prefactor_over_the_top_at_300_°C_per_s": "6.8e+13", "log10_rate_constant_per_s": {"rev-vdW-DF2": [6.1, 7.5, 8.5], "r²SCAN+rVV10": [5.6, 7.1, 8.2], "optB88-vdW": [6.8, 8.0, 8.9], "RPBE": [10.9, 11.5, 11.9], "range": [5.3, 4.4, 3.7], "range_without_RPBE": [1.2, 0.9, 0.7]}}, "backward": {"rev-vdW-DF2_zero_point_change_to_the_top_eV": -0.02, "rev-vdW-DF2_prefactor_over_the_top_at_300_°C_per_s": "3.9e+11", "log10_rate_constant_per_s": {"rev-vdW-DF2": [-3.7, -1.1, 0.8], "r²SCAN+rVV10": [-4.9, -2.0, 0.0], "optB88-vdW": [-3.6, -0.9, 0.9], "RPBE": [-7.2, -3.9, -1.6], "range": [3.6, 3.0, 2.5], "range_without_RPBE": [1.3, 1.1, 0.9]}}}, "in_rev-vdW-DF2": {"apart": {"Ir(cyclo[CH2CHCHCHCHCH])(MeCp)*": "Ir to 4 Ir; C to 1 Ir (×7)", "Ir(MeCp)*": "Ir to 3 Ir", "cyclo[CH2CHCHCHCHCH]*": "C to 1 Ir (×5)"}, "along_the_path": {"before": {"eV_against_the_top_on_the_structures_mesh": -0.31, "parting_Ir1–C26_Å": 2.23, "bonded": "Ir to 3 Ir; C to 1 Ir (×4)"}, "top": {"eV_against_the_top_on_the_structures_mesh": 0.0, "parting_Ir1–C26_Å": 2.55, "bonded": "Ir to 3 Ir; C to 1 Ir (×4)"}, "after": {"eV_against_the_top_on_the_structures_mesh": -1.3, "parting_Ir1–C26_Å": 4.83, "bonded": "Ir to 3 Ir; C to 1 Ir (×5)"}}, "at_the_top": {"bonds_to_the_slab_Å": {"Ir1–Ir(s)": [2.57, 2.63, 2.71], "C15–Ir(s)": [2.15], "C17–Ir(s)": [2.21], "C19–Ir(s)": [2.15], "C24–Ir(s)": [2.11]}, "own_bonds_Å": {"Ir1–C6": 2.31, "C2–C6": 1.48, "Ir1–C7": 2.26, "C6–C7": 1.43, "Ir1–C9": 2.23, "C7–C9": 1.43, "Ir1–C11": 2.21, "C9–C11": 1.44, "Ir1–C13": 2.23, "C6–C13": 1.44, "C11–C13": 1.43, "C15–C17": 1.45, "C17–C19": 1.48, "C19–C21": 1.52, "C21–C24": 1.53, "C15–C26": 1.49, "C24–C26": 1.5}, "bader_charge_e": 0.11, "bader_charges_e": {"Ir1": 0.3, "C2": 0.02, "C6": -0.04, "C7": -0.07, "C9": -0.09, "C11": -0.09, "C13": -0.08, "C15": -0.08, "C17": -0.09, "C19": -0.07, "C21": 0.05, "C24": -0.08, "C26": -0.09}, "work_function_eV": {"clean": 5.75, "with_it": 4.23}, "d_band_centre_of_the_bonded_atoms_when_clean_eV": -2.13, "largest_move_of_a_slab_atom_Å": 0.15, "wavenumbers_cm-1": "131i 42 61 82 92 120 137 150 177 191 197 297 301 308 314 328 338 384 449 496 519 536 540 545 576 622 765 799 802 815 817 835 861 867 880 897 900 913 947 957 971 981 989 1018 1023 1035 1045 1065 1074 1129 1145 1203 1218 1230 1258 1291 1301 1323 1336 1338 1350 1352 1382 1402 1403 1420 1460 2805 2873 2922 2940 2973 2978 3003 3008 3013 3031 3126 3133 3141 3146", "structure_Å": "Ir1 0.00 0.00 2.17; C2 -3.37 0.00 3.17; H3 -3.92 -0.16 4.12; H4 -3.69 0.95 2.73; H5 -3.66 -0.83 2.49; C6 -1.92 -0.02 3.47; C7 -1.11 1.13 3.78; H8 -1.42 2.17 3.66; C9 0.15 0.68 4.28; H10 0.96 1.32 4.62; C11 0.15 -0.76 4.23; H12 0.96 -1.42 4.55; C13 -1.10 -1.18 3.70; H14 -1.42 -2.21 3.52; C15 3.68 -0.72 2.17; H16 3.57 -1.74 2.56; C17 5.03 -0.19 2.13; H18 5.83 -0.87 2.43; C19 5.33 1.27 2.17; H20 6.29 1.47 2.66; C21 4.17 2.06 2.75; H22 4.32 3.15 2.61; H23 4.14 1.89 3.85; C24 2.84 1.64 2.14; H25 2.03 2.28 2.50; C26 2.53 0.19 2.41; H27 2.20 -0.01 3.43; Ir(s) -1.22 -0.70 0.02; Ir(s) 1.56 -0.66 0.15; Ir(s) 0.15 1.71 0.08; Ir(s) 4.30 -0.72 0.12; Ir(s) 5.65 1.70 0.09; Ir(s) 2.90 1.76 0.03"}}, "notes": ["Whatever has over nine atoms other than H is in a wider cell than the rest. Each energy is taken against its own cell's clean slab."], "doubts": ["Some of these results are doubtful; see the notes after them."], "notes_on_the_results": {"doubts": ["Ir(cyclo[CH2CHCHCHCHCH])(MeCp)* has a ring that lies on the slab, and holds its Ir by only one carbon, so it's well on the way to splitting."]}, "run_times": ["a search for a fragment's poses with the learned potential PET-MAD (177 atoms): 859 s on 16 vCPUs (AMD EPYC).", "a search for a step's saddles with the learned potential PET-MAD, 2 runs (177 atoms): 2,633 to 4,140 s each on 16 vCPUs (AMD EPYC, Intel Xeon).", "rev-vdW-DF2 search for a saddle and its ends in our DFT code, with the learned potential PET-MAD choosing the steps, 2 runs (177 atoms): 2,109 to 3,143 s each on 16 vCPUs (AMD EPYC).", "rev-vdW-DF2 relaxation of a slab in our DFT code (150 atoms): 177 s on 16 vCPUs (AMD EPYC).", "a run of our DFT code that needed more memory, 2 runs (150 to 177 atoms): 260 to 326 s each on 16 vCPUs (AMD EPYC).", "rev-vdW-DF2 single point on a slab in our DFT code, with a search for lower electronic states, 2 runs (150 to 177 atoms): 792 to 962 s each on 32 vCPUs (AMD EPYC).", "r²SCAN+rVV10 single point on a slab in our DFT code, with a search for lower electronic states, 2 runs (150 to 177 atoms): 475 to 565 s each on 16 vCPUs (AMD EPYC).", "optB88-vdW single point on a slab in our DFT code, with a search for lower electronic states, 2 runs (150 to 177 atoms): 189 to 306 s each on 16 vCPUs (AMD EPYC).", "RPBE single point on a slab in our DFT code, with a search for lower electronic states, 2 runs (150 to 177 atoms): 123 to 179 s each on 16 vCPUs (AMD EPYC).", "rev-vdW-DF2 single point on a slab in our DFT code, with a search for lower electronic states (150 atoms): 111 s on 16 vCPUs (AMD EPYC).", "searches for saddles and their ends with a learned potential, and not DFT (177 atoms): 27 s on one shared H100.", "rev-vdW-DF2 force constants of an adsorbate by finite differences in our DFT code, 5 runs (177 atoms): 1,357 to 2,363 s each on 16 vCPUs (AMD EPYC)."]}